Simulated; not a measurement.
{"series": "Ni on C's site in different crystals, at a charge of +2, as a scatterer of heat", "what_changes": "the host, in order of its own conductivity", "about": "These values are gathered from the members' own records, and the series may have further members that aren't given here. A pair of members is compared in the methods that have both. The methods disagree on it if two put it in opposite orders, each by more than any stated margin, and it's otherwise too close to tell if one is within that margin. Signs are counted likewise. A percentage is null where the mean size is within the margin. Agreement between methods doesn't show that they're right.", "quantities": [{"quantity": "the thermal resistivity that 1e20 defects per cm³ add at 300 K, in m K/kW", "methods_and_checks": ["Each value is from VASP's force constants in that method, our T-matrix for one defect, and phono3py's Boltzmann equation, with our own sum over the three lowest branches. HSE06 and PBEsol take part of their force constants from r²SCAN, so the three aren't independent. Scattering by free carriers is left out, and for dopants that give them the measured added resistivity is typically four times r²SCAN's. For other impurities r²SCAN's is typically off by a factor of 1.6, either way. Both missed our pass mark of 1.5. Defects nearly always lower the conductivity, so the tally of signs says little here."], "members": [{"member": "4H-SiC", "note": "It's at 2a (0, 0, 0.1874). In r²SCAN the guest has moved 1.3 Å off the site of the C that it replaces, so it isn't a plain substitution, and is more like an interstitial beside a vacancy.", "r²SCAN": 5.57, "HSE06": 5.35, "PBEsol": 6.01}, {"member": "3C-SiC", "note": "In r²SCAN the guest has moved 1.4 Å off the site of the C that it replaces, so it isn't a plain substitution, and is more like an interstitial beside a vacancy.", "r²SCAN": 4.46, "HSE06": 4.43, "PBEsol": 4.98}, {"member": "diamond", "r²SCAN": 1.3, "HSE06": 1.21, "PBEsol": 1.31}], "agreement": {"all methods": {"on_each_member's_sign": {"agree": 3, "disagree": 0}, "on_each_pair's_order": {"agree": 3, "disagree": 0}}, "HSE06 against r²SCAN": {"on_each_member's_sign": {"agree": 3, "disagree": 0}, "on_each_pair's_order": {"agree": 3, "disagree": 0}, "mean_difference": -0.113, "mean_absolute_difference_as_percent_of_the_mean_size": 3.0, "mean_absolute_difference_in_changes_between_members_as_percent_of_their_mean_size": 4.4}, "PBEsol against r²SCAN": {"on_each_member's_sign": {"agree": 3, "disagree": 0}, "on_each_pair's_order": {"agree": 3, "disagree": 0}, "mean_difference": 0.323, "mean_absolute_difference_as_percent_of_the_mean_size": 8.6, "mean_absolute_difference_in_changes_between_members_as_percent_of_their_mean_size": 11.9}}}, {"quantity": "the fall in the conductivity, as a mean over directions, at 300 K with 1e20 defects per cm³, in per cent", "methods_and_checks": ["Each value is from VASP's force constants in that method, our T-matrix for one defect, and phono3py's Boltzmann equation, with our own sum over the three lowest branches. HSE06 and PBEsol take part of their force constants from r²SCAN, so the three aren't independent. Scattering by free carriers is left out, and for dopants that give them the measured added resistivity is typically four times r²SCAN's. For other impurities r²SCAN's is typically off by a factor of 1.6, either way. Both missed our pass mark of 1.5. Defects nearly always lower the conductivity, so the tally of signs says little here."], "members": [{"member": "4H-SiC", "note": "It's at 2a (0, 0, 0.1874). In r²SCAN the guest has moved 1.3 Å off the site of the C that it replaces, so it isn't a plain substitution, and is more like an interstitial beside a vacancy.", "r²SCAN": 69.7, "HSE06": 70.8, "PBEsol": 71.4}, {"member": "3C-SiC", "note": "In r²SCAN the guest has moved 1.4 Å off the site of the C that it replaces, so it isn't a plain substitution, and is more like an interstitial beside a vacancy.", "r²SCAN": 68.0, "HSE06": 69.6, "PBEsol": 69.7}, {"member": "diamond", "r²SCAN": 74.5, "HSE06": 75.2, "PBEsol": 74.4}], "agreement": {"margin": 1.0, "all methods": {"on_each_member's_sign": {"agree": 3, "disagree": 0}, "on_each_pair's_order": {"agree": 3, "disagree": 0}}, "HSE06 against r²SCAN": {"on_each_member's_sign": {"agree": 3, "disagree": 0}, "on_each_pair's_order": {"agree": 3, "disagree": 0}, "mean_difference": 1.13, "mean_absolute_difference_as_percent_of_the_mean_size": 1.6, "mean_absolute_difference_in_changes_between_members_as_percent_of_their_mean_size": 13.8}, "PBEsol against r²SCAN": {"on_each_member's_sign": {"agree": 3, "disagree": 0}, "on_each_pair's_order": {"agree": 3, "disagree": 0}, "mean_difference": 1.1, "mean_absolute_difference_as_percent_of_the_mean_size": 1.6, "mean_absolute_difference_in_changes_between_members_as_percent_of_their_mean_size": 27.7}}}, {"quantity": "the guest's mean stiffness against being moved alone, as a change in per cent from that of the atom that it replaces", "methods_and_checks": ["Each value is from VASP's force constants in that method, our T-matrix for one defect, and phono3py's Boltzmann equation, with our own sum over the three lowest branches. HSE06 and PBEsol take part of their force constants from r²SCAN, so the three aren't independent. Scattering by free carriers is left out, and for dopants that give them the measured added resistivity is typically four times r²SCAN's. For other impurities r²SCAN's is typically off by a factor of 1.6, either way. Both missed our pass mark of 1.5."], "members": [{"member": "4H-SiC", "note": "It's at 2a (0, 0, 0.1874). In r²SCAN the guest has moved 1.3 Å off the site of the C that it replaces, so it isn't a plain substitution, and is more like an interstitial beside a vacancy.", "r²SCAN": -40.0, "HSE06": -42.0, "PBEsol": -40.0}, {"member": "3C-SiC", "note": "In r²SCAN the guest has moved 1.4 Å off the site of the C that it replaces, so it isn't a plain substitution, and is more like an interstitial beside a vacancy.", "r²SCAN": -38.0, "HSE06": -40.0, "PBEsol": -39.0}, {"member": "diamond", "r²SCAN": -28.0, "HSE06": -34.0, "PBEsol": -29.0}], "agreement": {"margin": 2.0, "all methods": {"on_each_member's_sign": {"agree": 3, "disagree": 0}, "on_each_pair's_order": {"agree": 2, "disagree": 0, "too_close_to_tell": 1}}, "HSE06 against r²SCAN": {"on_each_member's_sign": {"agree": 3, "disagree": 0}, "on_each_pair's_order": {"agree": 2, "disagree": 0, "too_close_to_tell": 1}, "mean_difference": -3.33, "mean_absolute_difference_as_percent_of_the_mean_size": 9.4, "mean_absolute_difference_in_changes_between_members_as_percent_of_their_mean_size": 33.3}, "PBEsol against r²SCAN": {"on_each_member's_sign": {"agree": 3, "disagree": 0}, "on_each_pair's_order": {"agree": 2, "disagree": 0, "too_close_to_tell": 1}, "mean_difference": -0.667, "mean_absolute_difference_as_percent_of_the_mean_size": 1.9, "mean_absolute_difference_in_changes_between_members_as_percent_of_their_mean_size": 8.3}}}]}